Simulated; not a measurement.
{"formula": "KHo2CuSe4", "space_group": "Cmcm", "property": "dielectric response", "method": {"name": "r²SCAN perturbation theory for the field, and r²SCAN+rVV10 finite displacements for the vibrations, at 0 K", "program": "our DFT code", "known_error": "In our tests against measurements, in r²SCAN, electronic permittivities over 5, in transition metals' compounds, were typically 16% too high (12 crystals), and static ones under 20 in those compounds were 13% off (10, mostly measured at room temperature), but no tested crystal had 4f in the core without being an oxide."}, "notes": ["In our tests on crystals that have gaps under 1.5 eV and no Pb or Bi, the electronic permittivity was up to 40% off.", "Our six compounds of Cu had electronic permittivities 15 to 38% too high.", "The indices and the reflectance, at normal incidence, hold well below the gap and above the vibrations, and the polarisability is by Clausius and Mossotti's relation. A single permittivity is a mean over directions, and the single index and the reflectance follow from the mean electronic permittivity. The principal indices are listed lowest first, and the birefringence is their spread.", "Tensors have x along a and y in the plane of a and b, and a Born tensor is that of the atom at its site's listed position, with a row for each direction of the field. An element's sites are numbered in the structure's order.", "The listed frequencies are harmonic, at Γ and transverse, with each degenerate set given once. Stability away from Γ wasn't calculated.", "The remaining notes are on the crystal's structure and ground state.", "Ho is calculated as trivalent, with its 4f electrons held in the core, so their moment and levels are left out. Its PAW file is pslibrary's, regenerated with an added f projector that was set by agreement with VASP.", "r²SCAN+rVV10 puts Cu's and Ag's filled d levels too high, so such a compound's gap is typically 0.6 to 1.1 eV too narrow, and can close."], "caution": "Some of these results are doubtful; see the notes after them.", "values": {"static_permittivity": 14.7, "electronic_permittivity": 6.57, "ionic_permittivity": 8.1, "refractive_index": 2.56, "principal_refractive_indices": [2.438, 2.608, 2.642], "birefringence": 0.204, "reflectance_below_the_gap": 0.193, "electronic_polarisability_Å3_per_formula_unit": 30.7, "static_permittivity_tensor": [[15.2, 0, 0], [0, 11.5, 0], [0, 0, 17.3]], "electronic_permittivity_tensor": [[6.8, 0, 0], [0, 5.94, 0], [0, 0, 6.98]], "born_charges_e": [{"site": "K", "mean": 1.22, "tensor": [[1.06, 0, 0], [0, 1.46, 0], [0, 0, 1.15]]}, {"site": "Ho", "mean": 3.97, "tensor": [[4.28, 0, 0], [0, 3.46, -0.03], [0, 0.34, 4.18]]}, {"site": "Cu", "mean": 0.46, "tensor": [[0.53, 0, 0], [0, 0.48, 0], [0, 0, 0.37]]}, {"site": "Se1", "mean": -2.83, "tensor": [[-3.69, 0, 0], [0, -3.11, 1.02], [0, 0.85, -1.68]]}, {"site": "Se2", "mean": -2.15, "tensor": [[-1.6, 0, 0], [0, -1.43, 0], [0, 0, -3.42]]}, {"site": "Se3", "mean": -2.33, "tensor": [[-2.42, 0, 0], [0, -2.17, 0.43], [0, 0.52, -2.4]]}], "infrared_active_frequencies_cm-1": [25, 65, 68, 74, 76, 100, 109, 111, 121, 133, 141, 151, 154, 163, 164, 166, 174, 183, 190, 204, 215], "permittivity_that_each_adds": [0.96, 0.14, 0.13, 0.02, 0.55, 0.22, 0.09, 0.33, 0.71, 1.26, 0.32, 0.6, 0.61, 0.27, 0.95, 0.73, 0.06, 0.04, 0.09, 0.01, 0.02], "other_optical_frequencies_cm-1": [39, 52, 68, 68, 69, 71, 89, 99, 101, 109, 116, 123, 131, 140, 146, 151, 156, 174, 175, 187, 190, 195, 198, 201], "highest_polar_longitudinal_frequency_cm-1": 221}, "structure": {"cell": {"a": 4.06, "b": 13.796, "c": 14.148}, "sites": [["K", "4c", 0, 0.1125, 0.25], ["Ho", "8f", 0, 0.3655, 0.0647], ["Cu", "4c", 0, 0.8399, 0.25], ["Se", "4a", 0, 0, 0], ["Se", "4c", 0, 0.4369, 0.25], ["Se", "8f", 0, 0.2664, 0.6122]], "relaxed_in": "r²SCAN+rVV10", "starting_structure": "a measured one from the Crystallography Open Database"}, "ground_state": {"method": "r²SCAN+rVV10", "program": "our DFT code", "energy_above_hull_meV_per_atom": 0, "magnetic_order_without_4f_moments": "none"}, "notes_on_the_results": {"notes": ["The least direct gap is only 1.22 eV in r²SCAN+rVV10, whose gaps are usually too narrow, so the electronic permittivity and the figures that grow with it may be too large. In our tests r²SCAN's ε∞ was 7% above measurement in GaAs, but 29% in Cu₂O, whose band edge has d states.", "Of the 8.10 that the ions add to the mean permittivity, 1.26 comes from the vibration at 133 cm⁻¹ (kinetic energy 84% Se), 0.96 from that at 25 cm⁻¹ (46% Ho and 44% Se) and 0.95 from that at 164 cm⁻¹ (62% Se, 22% Ho and 16% Cu). The polar vibrations' mean frequency, weighted by what each adds and taken over inverse squares, is 62 cm⁻¹.", "The lowest optical vibration's kinetic energy is 46% Ho and 44% Se, and the highest one's 73% Se and 17% Ho.", "The structure's symmetry forbids piezoelectricity."]}, "run_times": {"this_property": ["Our DFT code, r²SCAN+rVV10 finite-difference Γ-point phonons with their ground state (16 atoms, 80 k-points): 17 min on 16 vCPUs (AMD EPYC).", "Our DFT code, r²SCAN DFPT permittivity and Born charges with their ground state (16 atoms, 80 k-points, 384-point k-mesh for the field's response in a reduced basis): 11 min on 16 vCPUs (AMD EPYC).", "Together these used 7.4 vCPU-hours."]}}